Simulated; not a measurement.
{"material": "monolayer SnS₂ on Ti(10-11)", "family": "contacts to monolayer semiconductors", "design": {"channel": "SnS2", "contact": "Ti", "face": "(10-11)"}, "system": "monolayer SnS₂ on Ti(10-11)", "channel": "SnS₂", "contact": "Ti", "contact_structure": "hcp", "contact_face": "(10-11)", "method": "One unstrained sheet on a slab of the contact, relaxed in r²SCAN+rVV10 by our DFT code, with 0.1 eV of Gaussian smearing, from a structure that the learned potential PET-MAD had chosen and relaxed. The free sheet's HSE06 band edges, with spin–orbit shifts from r²SCAN in VASP, are placed by the electrostatic potential at the sheet's innermost atoms. The values are the cells' weighted mean.", "check_against_measurements": {"summary": "Against published spectra of 18 monolayers on clean conductors (such as those of Bruix et al.), hole barriers were 0.20 eV off (root mean square, and 0.64 at worst), and the change from one channel to another 0.13 eV off, while three monolayer transistors' electron barriers (Xing et al. and Liu et al.) were 0.16 to 0.63 eV under the calculated ones. The change from one contact to another is much less sure: in those spectra it was 0.23 eV off, no better than predicting no change (0.20), and in devices, mostly of thicker flakes that were calculated as one sheet, it was 0.34 eV off against 0.42, a gain that rests on one laboratory's series, with only 5 of 14 large calculated changes measured at half their size or more. One more measured contact gave no result, as its relaxation didn't settle. A later comparison, with one spectrum each of MoSSe, WSSe, PtTe₂, phosphorene, arsenene and PbI₂ (such as that of Sakano et al.), was worse: their hole barriers were 0.38 eV off (0.73 for phosphorene), and a change of channel 0.41 eV, against 0.73 for predicting none. Beyond those, only the dichalcogenides of Mo and W, PtSe₂, InSe and GaSe were compared. The other properties, the metallic compounds and most of the other contacts weren't.", "properties": {"electron barrier": {"bar": "missed, with an error of 0.23 eV in a change of contact in spectra, against 0.20 for predicting no change, though it met the bar in devices and, over all the spectra, for a change of channel", "least_change_taken_as_resolved": "0.45 eV"}, "hole barrier": {"bar": "missed, with an error of 0.23 eV in a change of contact in spectra, against 0.20 for predicting no change, though it met the bar in devices and, over all the spectra, for a change of channel", "least_change_taken_as_resolved": "0.45 eV"}}, "failed": {"a barrier's change between two contacts, against spectra": "an error in a change of 0.23 eV, against a bar of 0.40 and 0.20 for predicting no change, though it beat that against devices"}}, "limits": "This is an ideal, clean and static contact to an undoped sheet, unlike a metal that is evaporated straight onto one. The free sheet's edges are moved rigidly, which leaves out the contact's screening of the gap and the mixing of their states. Barriers read from transistors can be far lower. Only pure Fe, Co and Ni have spin, and no charge density wave is looked for, though a contact's free top layer can relax into one. The sheet can shift one thin slab's work function by up to about 0.3 eV.", "caution": "Some of these results are doubtful; see the notes after them.", "definitions": "The electron barrier is the sheet's conduction edge less the Fermi level, and the hole barrier the Fermi level less its valence edge. The spacing is between the two facing planes of atoms. The work of separation parts the two without letting either relax.", "free_sheet": {"structure": "1T", "lattice_A": [3.655, 3.655], "ionisation_energy_eV": 7.399, "electron_affinity_eV": 4.935}, "values": {"electron_barrier_eV": 0.516, "hole_barrier_eV": 1.947, "work_function_of_slab_underside_eV": 4.126, "vacuum_level_change_on_adding_sheet_eV": 1.397, "rigid_work_of_separation_J_per_m2": 9.514, "spacing_between_outer_planes_A": 0.988}, "cells": [{"contact_thickness": "8 planes", "contact_strains": [0.0409, -0.0403], "area_A2": 185.13, "weight": 0.5, "values": {"electron_barrier_eV": 0.517, "hole_barrier_eV": 1.946, "work_function_of_slab_underside_eV": 4.121, "vacuum_level_change_on_adding_sheet_eV": 1.401, "rigid_work_of_separation_J_per_m2": 9.509, "spacing_between_outer_planes_A": 0.987}, "largest_force_eV_per_A": 0.013, "structure_from_learned_potential": {"cell_A": [[-3.655, 12.662, 0.0], [-14.621, 0.0, 0.0], [0.0, 0.0, 27.444]], "symbols": ["Sn", "S", "S", "Sn", "S", "S", "Sn", "S", "S", "Sn", "S", "S", "Sn", "S", "S", "Sn", "S", "S", "Sn", "S", "S", "Sn", "S", "S", "Sn", "S", "S", "Sn", "S", "S", "Sn", "S", "S", "Sn", "S", "S", "Sn", "S", "S", "Sn", "S", "S", "Sn", "S", "S", "Sn", "S", "S", "Ti", "Ti", "Ti", "Ti", "Ti", "Ti", "Ti", "Ti", "Ti", "Ti", "Ti", "Ti", "Ti", "Ti", "Ti", "Ti", "Ti", "Ti", "Ti", "Ti", "Ti", "Ti", "Ti", "Ti", "Ti", "Ti", "Ti", "Ti", "Ti", "Ti", "Ti", "Ti", "Ti", "Ti", "Ti", "Ti", "Ti", "Ti", "Ti", "Ti", "Ti", "Ti", "Ti", "Ti", "Ti", "Ti", "Ti", "Ti", "Ti", "Ti", "Ti", "Ti", "Ti", "Ti", "Ti", "Ti", "Ti", "Ti", "Ti", "Ti", "Ti", "Ti", "Ti", "Ti", "Ti", "Ti", "Ti", "Ti", "Ti", "Ti", "Ti", "Ti", "Ti", "Ti", "Ti", "Ti", "Ti", "Ti", "Ti", "Ti", "Ti", "Ti", "Ti", "Ti", "Ti", "Ti", "Ti", "Ti", "Ti", "Ti", "Ti", "Ti", "Ti", "Ti", "Ti", "Ti"], "positions_A": [[-27.23, 10.288, 18.37], [-27.197, 12.301, 20.049], [-25.476, 11.483, 14.469], [-29.042, 13.466, 18.859], [-29.038, 15.451, 20.444], [-27.394, 14.145, 15.402], [-30.735, 16.327, 18.757], [-30.936, 18.579, 19.804], [-28.728, 17.524, 15.486], [-32.783, 19.564, 18.289], [-32.704, 21.712, 19.701], [-30.302, 21.429, 15.369], [-23.456, 10.107, 18.576], [-23.586, 12.286, 19.952], [-22.509, 10.374, 14.431], [-25.394, 13.173, 18.374], [-25.315, 15.424, 19.633], [-23.204, 13.743, 15.477], [-27.408, 16.348, 18.665], [-27.332, 18.54, 19.852], [-25.333, 16.727, 15.441], [-29.1, 19.654, 18.314], [-29.121, 21.745, 19.818], [-27.19, 20.381, 15.439], [-19.948, 10.082, 18.897], [-19.903, 12.256, 20.268], [-18.65, 11.147, 15.281], [-21.613, 13.135, 18.514], [-21.691, 15.41, 19.703], [-19.646, 14.559, 15.492], [-23.461, 16.582, 18.215], [-23.581, 18.522, 19.934], [-21.16, 17.725, 15.151], [-25.411, 19.733, 18.587], [-25.504, 21.7, 20.281], [-24.1, 19.714, 15.467], [-16.442, 10.11, 18.515], [-16.223, 12.211, 20.043], [-14.79, 10.565, 15.425], [-18.156, 13.174, 18.618], [-18.087, 15.392, 19.943], [-16.08, 13.827, 15.462], [-19.814, 16.514, 18.35], [-19.885, 18.578, 19.91], [-17.827, 17.217, 14.437], [-21.756, 19.738, 18.6], [-21.703, 21.706, 20.26], [-20.6, 20.827, 14.599], [-0.467, 0.377, 13.948], [-15.817, 6.182, 13.858], [-3.118, 1.312, 14.013], [-4.24, 7.086, 13.89], [-6.053, 2.506, 14.014], [-7.095, 8.263, 13.964], [-8.975, 3.529, 14.102], [-10.048, 9.31, 14.07], [-10.831, 2.68, 16.431], [-12.96, 10.638, 14.006], [-11.947, 4.568, 13.718], [-16.038, 11.909, 13.995], [-13.437, 2.379, 13.689], [-15.106, 9.045, 13.489], [-1.563, 3.458, 13.668], [-3.364, 9.967, 13.428], [-4.216, 4.454, 13.356], [-5.91, 11.168, 13.527], [-6.821, 5.553, 13.635], [-8.837, 12.28, 13.524], [-9.718, 6.468, 13.675], [-8.001, 0.735, 13.462], [-12.641, 7.638, 13.503], [-10.746, 1.438, 13.576], [-12.722, 0.57, 11.675], [-14.55, 6.901, 11.675], [-0.843, 1.625, 11.675], [-2.67, 7.956, 11.675], [-3.584, 2.68, 11.675], [-5.412, 9.011, 11.675], [-6.326, 3.735, 11.675], [-8.153, 10.066, 11.675], [-9.067, 4.79, 11.675], [-10.895, 11.121, 11.675], [-11.808, 5.845, 11.675], [-13.636, 12.176, 11.675], [-11.492, 3.127, 11.384], [-13.32, 9.458, 11.384], [-14.233, 4.182, 11.384], [-16.061, 10.513, 11.384], [-2.354, 5.237, 11.384], [-4.182, 11.568, 11.384], [-5.095, 6.292, 11.384], [-6.923, 12.623, 11.384], [-7.837, 7.347, 11.384], [-6.009, 1.016, 11.384], [-10.578, 8.402, 11.384], [-8.751, 2.071, 11.384], [-10.824, 1.139, 9.464], [-12.651, 7.47, 9.464], [-13.565, 2.194, 9.464], [-15.393, 8.525, 9.464], [-1.686, 3.25, 9.464], [-3.513, 9.58, 9.464], [-4.427, 4.305, 9.464], [-6.255, 10.636, 9.464], [-7.168, 5.36, 9.464], [-8.996, 11.691, 9.464], [-9.91, 6.415, 9.464], [-8.082, 0.084, 9.464], [-9.593, 3.696, 9.047], [-11.421, 10.027, 9.047], [-12.335, 4.751, 9.047], [-14.162, 11.082, 9.047], [-15.076, 5.806, 9.047], [-16.904, 12.138, 9.047], [-3.197, 6.862, 9.047], [-1.369, 0.531, 9.047], [-5.938, 7.917, 9.047], [-4.111, 1.586, 9.047], [-8.68, 8.972, 9.047], [-6.852, 2.641, 9.047], [-8.925, 1.709, 7.344], [-10.753, 8.04, 7.344], [-11.666, 2.764, 7.344], [-13.494, 9.095, 7.344], [-14.408, 3.819, 7.344], [-16.235, 10.15, 7.344], [-2.528, 4.874, 7.344], [-4.356, 11.205, 7.344], [-5.27, 5.93, 7.344], [-7.098, 12.26, 7.344], [-8.011, 6.985, 7.344], [-6.184, 0.654, 7.344], [-7.695, 4.266, 7.0], [-9.522, 10.597, 7.0], [-10.436, 5.321, 7.0], [-12.264, 11.652, 7.0], [-13.178, 6.376, 7.0], [-11.35, 0.045, 7.0], [-15.919, 7.431, 7.0], [-14.091, 1.1, 7.0], [-4.04, 8.486, 7.0], [-2.212, 2.156, 7.0], [-6.781, 9.542, 7.0], [-4.953, 3.211, 7.0]]}, "structure_after_dft": {"cell_A": [[-3.655, 12.662, 0.0], [-14.621, 0.0, 0.0], [0.0, 0.0, 27.444]], "symbols": ["Sn", "S", "S", "Sn", "S", "S", "Sn", "S", "S", "Sn", "S", "S", "Sn", "S", "S", "Sn", "S", "S", "Sn", "S", "S", "Sn", "S", "S", "Sn", "S", "S", "Sn", "S", "S", "Sn", "S", "S", "Sn", "S", "S", "Sn", "S", "S", "Sn", "S", "S", "Sn", "S", "S", "Sn", "S", "S", "Ti", "Ti", "Ti", "Ti", "Ti", "Ti", "Ti", "Ti", "Ti", "Ti", "Ti", "Ti", "Ti", "Ti", "Ti", "Ti", "Ti", "Ti", "Ti", "Ti", "Ti", "Ti", "Ti", "Ti", "Ti", "Ti", "Ti", "Ti", "Ti", "Ti", "Ti", "Ti", "Ti", "Ti", "Ti", "Ti", "Ti", "Ti", "Ti", "Ti", "Ti", "Ti", "Ti", "Ti", "Ti", "Ti", "Ti", "Ti", "Ti", "Ti", "Ti", "Ti", "Ti", "Ti", "Ti", "Ti", "Ti", "Ti", "Ti", "Ti", "Ti", "Ti", "Ti", "Ti", "Ti", "Ti", "Ti", "Ti", "Ti", "Ti", "Ti", "Ti", "Ti", "Ti", "Ti", "Ti", "Ti", "Ti", "Ti", "Ti", "Ti", "Ti", "Ti", "Ti", "Ti", "Ti", "Ti", "Ti", "Ti", "Ti", "Ti", "Ti", "Ti", "Ti", "Ti", "Ti"], "positions_A": [[-26.986, 10.071, 18.096], [-27.185, 12.06, 19.794], [-25.363, 11.357, 14.463], [-29.062, 13.29, 18.712], [-29.067, 15.239, 20.393], [-27.38, 14.02, 15.47], [-30.746, 16.104, 18.657], [-30.936, 18.462, 19.436], [-28.6, 17.431, 15.706], [-32.69, 19.299, 17.691], [-32.672, 21.467, 19.054], [-29.832, 20.968, 15.332], [-23.459, 9.893, 18.573], [-23.555, 12.036, 20.0], [-22.381, 10.332, 14.505], [-25.258, 13.063, 18.352], [-25.316, 15.19, 19.822], [-22.963, 13.78, 15.418], [-27.361, 16.122, 18.688], [-27.245, 18.303, 19.915], [-25.163, 16.588, 15.5], [-28.87, 19.512, 18.27], [-29.116, 21.551, 19.841], [-26.683, 20.043, 15.28], [-19.98, 9.889, 18.713], [-19.833, 11.976, 20.23], [-19.148, 10.928, 15.447], [-21.597, 13.005, 18.64], [-21.629, 15.215, 19.97], [-19.129, 14.697, 15.067], [-23.413, 16.292, 18.432], [-23.446, 18.334, 19.984], [-20.893, 17.505, 15.432], [-25.314, 19.411, 18.582], [-25.439, 21.436, 20.19], [-23.7, 19.355, 15.258], [-16.44, 10.058, 18.093], [-16.158, 11.952, 19.92], [-14.44, 10.385, 15.464], [-18.121, 13.029, 18.628], [-18.025, 15.233, 20.012], [-16.091, 13.525, 15.406], [-19.84, 16.072, 18.316], [-19.78, 18.406, 19.382], [-17.519, 17.739, 13.752], [-21.841, 19.467, 18.266], [-21.587, 21.496, 19.845], [-20.58, 20.917, 15.236], [0.103, 0.02, 14.275], [-15.877, 6.286, 14.126], [-2.868, 1.339, 13.987], [-3.87, 7.253, 13.704], [-5.954, 2.437, 13.954], [-6.71, 8.296, 13.93], [-8.868, 3.433, 14.202], [-9.757, 9.198, 14.034], [-10.894, 2.551, 16.335], [-12.693, 10.252, 13.959], [-11.626, 4.264, 13.828], [-15.536, 11.726, 13.874], [-13.4, 2.424, 13.761], [-15.254, 8.925, 13.632], [-1.506, 3.744, 13.536], [-3.281, 9.965, 13.62], [-4.251, 4.598, 13.723], [-5.876, 11.224, 13.502], [-7.022, 5.591, 13.745], [-8.723, 12.242, 13.552], [-9.872, 6.402, 13.794], [-7.971, 0.637, 13.526], [-12.791, 7.339, 13.698], [-10.709, 1.489, 13.598], [-12.722, 0.57, 11.716], [-14.55, 6.901, 11.716], [-0.843, 1.625, 11.716], [-2.67, 7.956, 11.716], [-3.584, 2.68, 11.716], [-5.412, 9.011, 11.716], [-6.326, 3.735, 11.716], [-8.153, 10.066, 11.716], [-9.067, 4.79, 11.716], [-10.895, 11.121, 11.716], [-11.808, 5.845, 11.716], [-13.636, 12.176, 11.716], [-11.492, 3.127, 11.41], [-13.32, 9.458, 11.41], [-14.233, 4.182, 11.41], [-16.061, 10.513, 11.41], [-2.354, 5.237, 11.41], [-4.182, 11.568, 11.41], [-5.095, 6.292, 11.41], [-6.923, 12.623, 11.41], [-7.837, 7.347, 11.41], [-6.009, 1.016, 11.41], [-10.578, 8.402, 11.41], [-8.751, 2.071, 11.41], [-10.824, 1.139, 9.501], [-12.651, 7.47, 9.501], [-13.565, 2.194, 9.501], [-15.393, 8.525, 9.501], [-1.686, 3.25, 9.501], [-3.513, 9.58, 9.501], [-4.427, 4.305, 9.501], [-6.255, 10.636, 9.501], [-7.168, 5.36, 9.501], [-8.996, 11.691, 9.501], [-9.91, 6.415, 9.501], [-8.082, 0.084, 9.501], [-9.593, 3.696, 9.156], [-11.421, 10.027, 9.156], [-12.335, 4.751, 9.156], [-14.162, 11.082, 9.156], [-15.076, 5.806, 9.156], [-16.904, 12.138, 9.156], [-3.197, 6.862, 9.156], [-1.369, 0.531, 9.156], [-5.938, 7.917, 9.156], [-4.111, 1.586, 9.156], [-8.68, 8.972, 9.156], [-6.852, 2.641, 9.156], [-8.925, 1.709, 7.396], [-10.753, 8.04, 7.396], [-11.666, 2.764, 7.396], [-13.494, 9.095, 7.396], [-14.408, 3.819, 7.396], [-16.235, 10.15, 7.396], [-2.528, 4.874, 7.396], [-4.356, 11.205, 7.396], [-5.27, 5.93, 7.396], [-7.098, 12.26, 7.396], [-8.011, 6.985, 7.396], [-6.184, 0.654, 7.396], [-7.695, 4.266, 7.043], [-9.522, 10.597, 7.043], [-10.436, 5.321, 7.043], [-12.264, 11.652, 7.043], [-13.178, 6.376, 7.043], [-11.35, 0.045, 7.043], [-15.919, 7.431, 7.043], [-14.091, 1.1, 7.043], [-4.04, 8.486, 7.043], [-2.212, 2.156, 7.043], [-6.781, 9.542, 7.043], [-4.953, 3.211, 7.043]]}}, {"contact_thickness": "10 planes", "contact_strains": [0.0409, -0.0403], "area_A2": 185.13, "weight": 0.5, "values": {"electron_barrier_eV": 0.516, "hole_barrier_eV": 1.948, "work_function_of_slab_underside_eV": 4.131, "vacuum_level_change_on_adding_sheet_eV": 1.392, "rigid_work_of_separation_J_per_m2": 9.519, "spacing_between_outer_planes_A": 0.988}, "largest_force_eV_per_A": 0.081, "structure_from_learned_potential": {"cell_A": [[-3.655, 12.662, 0.0], [-14.621, 0.0, 0.0], [0.0, 0.0, 29.725]], "symbols": ["Sn", "S", "S", "Sn", "S", "S", "Sn", "S", "S", "Sn", "S", "S", "Sn", "S", "S", "Sn", "S", "S", "Sn", "S", "S", "Sn", "S", "S", "Sn", "S", "S", "Sn", "S", "S", "Sn", "S", "S", "Sn", "S", "S", "Sn", "S", "S", "Sn", "S", "S", "Sn", "S", "S", "Sn", "S", "S", "Ti", "Ti", "Ti", "Ti", "Ti", "Ti", "Ti", "Ti", "Ti", "Ti", "Ti", "Ti", "Ti", "Ti", "Ti", "Ti", "Ti", "Ti", "Ti", "Ti", "Ti", "Ti", "Ti", "Ti", "Ti", "Ti", "Ti", "Ti", "Ti", "Ti", "Ti", "Ti", "Ti", "Ti", "Ti", "Ti", "Ti", "Ti", "Ti", "Ti", "Ti", "Ti", "Ti", "Ti", "Ti", "Ti", "Ti", "Ti", "Ti", "Ti", "Ti", "Ti", "Ti", "Ti", "Ti", "Ti", "Ti", "Ti", "Ti", "Ti", "Ti", "Ti", "Ti", "Ti", "Ti", "Ti", "Ti", "Ti", "Ti", "Ti", "Ti", "Ti", "Ti", "Ti", "Ti", "Ti", "Ti", "Ti", "Ti", "Ti", "Ti", "Ti", "Ti", "Ti", "Ti", "Ti", "Ti", "Ti", "Ti", "Ti", "Ti", "Ti", "Ti", "Ti", "Ti", "Ti", "Ti", "Ti", "Ti", "Ti", "Ti", "Ti", "Ti", "Ti", "Ti", "Ti", "Ti", "Ti", "Ti", "Ti", "Ti", "Ti", "Ti", "Ti", "Ti", "Ti", "Ti", "Ti", "Ti", "Ti"], "positions_A": [[-27.218, 10.302, 20.592], [-27.191, 12.307, 22.283], [-25.479, 11.486, 16.765], [-29.034, 13.486, 21.114], [-29.014, 15.457, 22.725], [-27.353, 14.166, 17.66], [-30.714, 16.344, 21.048], [-30.944, 18.593, 22.099], [-28.661, 17.52, 17.744], [-32.759, 19.541, 20.524], [-32.706, 21.717, 21.888], [-30.306, 21.379, 17.618], [-23.46, 10.093, 20.819], [-23.585, 12.285, 22.166], [-22.523, 10.402, 16.782], [-25.398, 13.186, 20.601], [-25.292, 15.43, 21.875], [-23.204, 13.755, 17.705], [-27.399, 16.364, 20.944], [-27.318, 18.554, 22.138], [-25.241, 16.752, 17.645], [-29.104, 19.637, 20.597], [-29.13, 21.751, 22.06], [-27.187, 20.346, 17.733], [-19.938, 10.069, 21.096], [-19.893, 12.252, 22.445], [-18.527, 11.195, 17.494], [-21.619, 13.125, 20.708], [-21.666, 15.4, 21.903], [-19.589, 14.588, 17.678], [-23.449, 16.596, 20.446], [-23.573, 18.522, 22.18], [-21.124, 17.695, 17.409], [-25.409, 19.733, 20.839], [-25.483, 21.712, 22.516], [-24.08, 19.723, 17.72], [-16.447, 10.109, 20.71], [-16.224, 12.203, 22.248], [-14.768, 10.561, 17.62], [-18.134, 13.204, 20.83], [-18.055, 15.376, 22.234], [-16.029, 13.846, 17.718], [-19.752, 16.495, 20.607], [-19.871, 18.57, 22.146], [-17.769, 17.341, 16.337], [-21.747, 19.722, 20.836], [-21.69, 21.709, 22.472], [-20.636, 20.86, 16.812], [-0.517, 0.368, 16.126], [-15.928, 6.214, 16.041], [-3.139, 1.324, 16.243], [-4.282, 7.133, 16.081], [-6.034, 2.502, 16.214], [-7.118, 8.265, 16.246], [-8.91, 3.532, 16.336], [-10.026, 9.316, 16.395], [-10.79, 2.696, 18.696], [-12.924, 10.591, 16.213], [-11.814, 4.456, 15.957], [-16.084, 11.914, 16.269], [-13.456, 2.368, 15.956], [-15.114, 9.04, 15.707], [-1.537, 3.467, 15.884], [-3.378, 9.977, 15.626], [-4.208, 4.471, 15.622], [-5.936, 11.127, 15.722], [-6.831, 5.583, 15.843], [-8.859, 12.266, 15.738], [-9.722, 6.466, 15.932], [-8.0, 0.725, 15.702], [-12.654, 7.584, 15.751], [-10.732, 1.451, 15.831], [-12.722, 0.57, 13.9], [-14.55, 6.901, 13.9], [-0.843, 1.625, 13.9], [-2.67, 7.956, 13.9], [-3.584, 2.68, 13.9], [-5.412, 9.011, 13.9], [-6.326, 3.735, 13.9], [-8.153, 10.066, 13.9], [-9.067, 4.79, 13.9], [-10.895, 11.121, 13.9], [-11.808, 5.845, 13.9], [-13.636, 12.176, 13.9], [-11.492, 3.127, 13.603], [-13.32, 9.458, 13.603], [-14.233, 4.182, 13.603], [-16.061, 10.513, 13.603], [-2.354, 5.237, 13.603], [-4.182, 11.568, 13.603], [-5.095, 6.292, 13.603], [-6.923, 12.623, 13.603], [-7.837, 7.347, 13.603], [-6.009, 1.016, 13.603], [-10.578, 8.402, 13.603], [-8.751, 2.071, 13.603], [-10.824, 1.139, 11.709], [-12.651, 7.47, 11.709], [-13.565, 2.194, 11.709], [-15.393, 8.525, 11.709], [-1.686, 3.25, 11.709], [-3.513, 9.58, 11.709], [-4.427, 4.305, 11.709], [-6.255, 10.636, 11.709], [-7.168, 5.36, 11.709], [-8.996, 11.691, 11.709], [-9.91, 6.415, 11.709], [-8.082, 0.084, 11.709], [-9.593, 3.696, 11.316], [-11.421, 10.027, 11.316], [-12.335, 4.751, 11.316], [-14.162, 11.082, 11.316], [-15.076, 5.806, 11.316], [-16.904, 12.138, 11.316], [-3.197, 6.862, 11.316], [-1.369, 0.531, 11.316], [-5.938, 7.917, 11.316], [-4.111, 1.586, 11.316], [-8.68, 8.972, 11.316], [-6.852, 2.641, 11.316], [-8.925, 1.709, 9.464], [-10.753, 8.04, 9.464], [-11.666, 2.764, 9.464], [-13.494, 9.095, 9.464], [-14.408, 3.819, 9.464], [-16.235, 10.15, 9.464], [-2.528, 4.874, 9.464], [-4.356, 11.205, 9.464], [-5.27, 5.93, 9.464], [-7.098, 12.26, 9.464], [-8.011, 6.985, 9.464], [-6.184, 0.654, 9.464], [-7.695, 4.266, 9.042], [-9.522, 10.597, 9.042], [-10.436, 5.321, 9.042], [-12.264, 11.652, 9.042], [-13.178, 6.376, 9.042], [-11.35, 0.045, 9.042], [-15.919, 7.431, 9.042], [-14.091, 1.1, 9.042], [-4.04, 8.486, 9.042], [-2.212, 2.156, 9.042], [-6.781, 9.542, 9.042], [-4.953, 3.211, 9.042], [-7.026, 2.278, 7.35], [-8.854, 8.609, 7.35], [-9.768, 3.334, 7.35], [-11.596, 9.665, 7.35], [-12.509, 4.389, 7.35], [-14.337, 10.72, 7.35], [-15.251, 5.444, 7.35], [-17.078, 11.775, 7.35], [-3.371, 6.499, 7.35], [-1.544, 0.168, 7.35], [-6.113, 7.554, 7.35], [-4.285, 1.223, 7.35], [-5.796, 4.835, 7.0], [-7.624, 11.166, 7.0], [-8.538, 5.891, 7.0], [-10.365, 12.222, 7.0], [-11.279, 6.946, 7.0], [-9.451, 0.615, 7.0], [-14.02, 8.001, 7.0], [-12.193, 1.67, 7.0], [-16.762, 9.056, 7.0], [-14.934, 2.725, 7.0], [-4.882, 10.111, 7.0], [-3.055, 3.78, 7.0]]}, "structure_after_dft": {"cell_A": [[-3.655, 12.662, 0.0], [-14.621, 0.0, 0.0], [0.0, 0.0, 29.725]], "symbols": ["Sn", "S", "S", "Sn", "S", "S", "Sn", "S", "S", "Sn", "S", "S", "Sn", "S", "S", "Sn", "S", "S", "Sn", "S", "S", "Sn", "S", "S", "Sn", "S", "S", "Sn", "S", "S", "Sn", "S", "S", "Sn", "S", "S", "Sn", "S", "S", "Sn", "S", "S", "Sn", "S", "S", "Sn", "S", "S", "Ti", "Ti", "Ti", "Ti", "Ti", "Ti", "Ti", "Ti", "Ti", "Ti", "Ti", "Ti", "Ti", "Ti", "Ti", "Ti", "Ti", "Ti", "Ti", "Ti", "Ti", "Ti", "Ti", "Ti", "Ti", "Ti", "Ti", "Ti", "Ti", "Ti", "Ti", "Ti", "Ti", "Ti", "Ti", "Ti", "Ti", "Ti", "Ti", "Ti", "Ti", "Ti", "Ti", "Ti", "Ti", "Ti", "Ti", "Ti", "Ti", "Ti", "Ti", "Ti", "Ti", "Ti", "Ti", "Ti", "Ti", "Ti", "Ti", "Ti", "Ti", "Ti", "Ti", "Ti", "Ti", "Ti", "Ti", "Ti", "Ti", "Ti", "Ti", "Ti", "Ti", "Ti", "Ti", "Ti", "Ti", "Ti", "Ti", "Ti", "Ti", "Ti", "Ti", "Ti", "Ti", "Ti", "Ti", "Ti", "Ti", "Ti", "Ti", "Ti", "Ti", "Ti", "Ti", "Ti", "Ti", "Ti", "Ti", "Ti", "Ti", "Ti", "Ti", "Ti", "Ti", "Ti", "Ti", "Ti", "Ti", "Ti", "Ti", "Ti", "Ti", "Ti", "Ti", "Ti", "Ti", "Ti", "Ti", "Ti"], "positions_A": [[-27.018, 10.092, 20.302], [-27.229, 12.072, 22.013], [-25.371, 11.37, 16.679], [-29.094, 13.305, 20.914], [-29.121, 15.258, 22.592], [-27.386, 14.023, 17.677], [-30.783, 16.116, 20.836], [-30.972, 18.476, 21.609], [-28.616, 17.44, 17.914], [-32.737, 19.311, 19.878], [-32.712, 21.479, 21.238], [-29.85, 20.999, 17.55], [-23.501, 9.922, 20.804], [-23.603, 12.044, 22.262], [-22.393, 10.351, 16.716], [-25.288, 13.087, 20.602], [-25.368, 15.207, 22.082], [-22.952, 13.795, 17.619], [-27.392, 16.138, 20.91], [-27.287, 18.32, 22.136], [-25.179, 16.608, 17.73], [-28.892, 19.532, 20.472], [-29.161, 21.561, 22.052], [-26.708, 20.059, 17.5], [-20.031, 9.919, 20.925], [-19.866, 11.995, 22.459], [-19.166, 10.934, 17.662], [-21.653, 13.044, 20.913], [-21.677, 15.24, 22.27], [-19.129, 14.734, 17.327], [-23.45, 16.296, 20.705], [-23.484, 18.363, 22.218], [-20.929, 17.534, 17.617], [-25.353, 19.428, 20.808], [-25.478, 21.455, 22.411], [-23.738, 19.438, 17.508], [-16.476, 10.074, 20.276], [-16.198, 11.966, 22.108], [-14.457, 10.39, 17.667], [-18.171, 13.038, 20.828], [-18.065, 15.251, 22.193], [-16.1, 13.527, 17.616], [-19.931, 16.081, 20.557], [-19.811, 18.427, 21.593], [-17.514, 17.743, 15.963], [-21.882, 19.474, 20.483], [-21.627, 21.521, 22.032], [-20.591, 20.928, 17.451], [0.075, 0.039, 16.514], [-15.87, 6.299, 16.346], [-2.844, 1.345, 16.197], [-3.896, 7.25, 15.943], [-5.964, 2.456, 16.181], [-6.743, 8.315, 16.14], [-8.869, 3.441, 16.424], [-9.767, 9.213, 16.242], [-10.902, 2.556, 18.536], [-12.708, 10.274, 16.163], [-11.619, 4.26, 16.023], [-15.559, 11.732, 16.083], [-13.418, 2.418, 15.969], [-15.267, 8.925, 15.839], [-1.489, 3.752, 15.734], [-3.294, 9.976, 15.837], [-4.205, 4.568, 15.868], [-5.883, 11.232, 15.701], [-6.991, 5.599, 15.972], [-8.727, 12.26, 15.757], [-9.865, 6.403, 16.0], [-7.966, 0.652, 15.731], [-12.787, 7.346, 15.912], [-10.712, 1.483, 15.804], [-12.722, 0.57, 13.933], [-14.55, 6.901, 13.933], [-0.843, 1.625, 13.933], [-2.67, 7.956, 13.933], [-3.584, 2.68, 13.933], [-5.412, 9.011, 13.933], [-6.326, 3.735, 13.933], [-8.153, 10.066, 13.933], [-9.067, 4.79, 13.933], [-10.895, 11.121, 13.933], [-11.808, 5.845, 13.933], [-13.636, 12.176, 13.933], [-11.492, 3.127, 13.61], [-13.32, 9.458, 13.61], [-14.233, 4.182, 13.61], [-16.061, 10.513, 13.61], [-2.354, 5.237, 13.61], [-4.182, 11.568, 13.61], [-5.095, 6.292, 13.61], [-6.923, 12.623, 13.61], [-7.837, 7.347, 13.61], [-6.009, 1.016, 13.61], [-10.578, 8.402, 13.61], [-8.751, 2.071, 13.61], [-10.824, 1.139, 11.728], [-12.651, 7.47, 11.728], [-13.565, 2.194, 11.728], [-15.393, 8.525, 11.728], [-1.686, 3.25, 11.728], [-3.513, 9.58, 11.728], [-4.427, 4.305, 11.728], [-6.255, 10.636, 11.728], [-7.168, 5.36, 11.728], [-8.996, 11.691, 11.728], [-9.91, 6.415, 11.728], [-8.082, 0.084, 11.728], [-9.593, 3.696, 11.374], [-11.421, 10.027, 11.374], [-12.335, 4.751, 11.374], [-14.162, 11.082, 11.374], [-15.076, 5.806, 11.374], [-16.904, 12.138, 11.374], [-3.197, 6.862, 11.374], [-1.369, 0.531, 11.374], [-5.938, 7.917, 11.374], [-4.111, 1.586, 11.374], [-8.68, 8.972, 11.374], [-6.852, 2.641, 11.374], [-8.925, 1.709, 9.496], [-10.753, 8.04, 9.496], [-11.666, 2.764, 9.496], [-13.494, 9.095, 9.496], [-14.408, 3.819, 9.496], [-16.235, 10.15, 9.496], [-2.528, 4.874, 9.496], [-4.356, 11.205, 9.496], [-5.27, 5.93, 9.496], [-7.098, 12.26, 9.496], [-8.011, 6.985, 9.496], [-6.184, 0.654, 9.496], [-7.695, 4.266, 9.139], [-9.522, 10.597, 9.139], [-10.436, 5.321, 9.139], [-12.264, 11.652, 9.139], [-13.178, 6.376, 9.139], [-11.35, 0.045, 9.139], [-15.919, 7.431, 9.139], [-14.091, 1.1, 9.139], [-4.04, 8.486, 9.139], [-2.212, 2.156, 9.139], [-6.781, 9.542, 9.139], [-4.953, 3.211, 9.139], [-7.026, 2.278, 7.381], [-8.854, 8.609, 7.381], [-9.768, 3.334, 7.381], [-11.596, 9.665, 7.381], [-12.509, 4.389, 7.381], [-14.337, 10.72, 7.381], [-15.251, 5.444, 7.381], [-17.078, 11.775, 7.381], [-3.371, 6.499, 7.381], [-1.544, 0.168, 7.381], [-6.113, 7.554, 7.381], [-4.285, 1.223, 7.381], [-5.796, 4.835, 7.026], [-7.624, 11.166, 7.026], [-8.538, 5.891, 7.026], [-10.365, 12.222, 7.026], [-11.279, 6.946, 7.026], [-9.451, 0.615, 7.026], [-14.02, 8.001, 7.026], [-12.193, 1.67, 7.026], [-16.762, 9.056, 7.026], [-14.934, 2.725, 7.026], [-4.882, 10.111, 7.026], [-3.055, 3.78, 7.026]]}}], "notes_on_the_results": {"notes": ["in the first cell, the contact's top atoms have rearranged, by up to 2.60 Å over the learned potential's relaxation and DFT's, while the slab's underside was held flat, so the barriers and the step in the vacuum level include any change that this makes in the contact", "in the first cell, the atoms of the sheet's lowest plane lie from −0.43 to 1.52 Å over the contact's top plane, and the barriers are means over places that differ by up to 0.37 eV", "in the second cell, the contact's top atoms have rearranged, by up to 2.60 Å over the learned potential's relaxation and DFT's, while the slab's underside was held flat, so the barriers and the step in the vacuum level include any change that this makes in the contact", "in the second cell, the atoms of the sheet's lowest plane lie from −0.44 to 1.51 Å over the contact's top plane, and the barriers are means over places that differ by up to 0.37 eV", "a bond in the sheet has changed by over 10%, so the barriers only say where the free sheet's edges would lie"]}, "run_times": ["starting structure from the learned potential PET-MAD, 2 runs (144 to 168 atoms): 269 to 284 s each on 16 vCPUs (AMD EPYC).", "r²SCAN+rVV10 relaxation in our DFT code, 3 runs (144 to 168 atoms): 3,659 to 5,653 s each on 60 vCPUs (AMD EPYC).", "r²SCAN+rVV10 single point in our DFT code, 2 runs (144 to 168 atoms): 227 to 385 s each on 60 vCPUs (AMD EPYC).", "r²SCAN+rVV10 single points on the whole and its two parts in our DFT code, 2 runs (144 to 168 atoms): 604 to 795 s each on 60 vCPUs (AMD EPYC, Intel Xeon)."]}